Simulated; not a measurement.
{"formula": "Ni15PtGe4", "space_group": "P4/mmm", "property": "magnetic ground state among collinear orders", "method": {"name": "r²SCAN", "program": "dft", "known_error": "On metals of V to Ni other than oxides and halides in our tests, it told rightly whether a magnet has a net moment or is an antiferromagnet in 82 of 96, made strong magnets' net moments 14% too large on average, and gave moments to 13 of 22 that have no magnetic order. Its competing phases and elements may have used any of our builds. Put on one zero, their energies agreed within 0.13 meV per atom in nine of ten, but about one magnetic run in fifty ended in another state."}, "notes": ["The moments are spins alone, and a site's is that within a sphere whose radius is about 0.4 of its atom's shortest bond.", "A label such as Ni1 counts that element's sites, in the structure's order.", "The values with spin–orbit coupling rest on a further run, with no atom moved and the spins started along c. All the others leave it out.", "Moments that are too large can reverse the polarisation's sign, as they do in iron.", "In our tests r²SCAN made most magnetic metals' net moments too large, a few by over half. A weak moment can be several times too large, and even a large one may not be real."], "caution": "Some of these results are doubtful; see the notes after them.", "values": {"magnetic_order": "ferromagnetic", "kind_of_order_is_decided_in_this_method": false, "net_moment_μB_per_formula_unit": 4.17, "magnetisation_T": 0.22, "site_moments_μB": {"Ni1": 0.64, "Ni2": 0.09, "Ni3": 0.33, "Ni4": 0.11, "Ni5": 0.57, "Ni6": 0.07, "Pt": 0.34}, "spin_polarisation_at_fermi_level_percent": -67, "with_spin_orbit": {"sizes_of_spin_moments_μB": {"Ni": {"from": 0.08, "to": 0.61}, "Pt": 0.33}, "net_spin_moment_μB_per_formula_unit": 4.15}, "without_it_on_the_same_k_points": {"sizes_of_spin_moments_μB": {"Ni": {"from": 0.08, "to": 0.67}, "Pt": 0.35}, "net_spin_moment_μB_per_formula_unit": 4.36}, "list_of_orders": [{"order": "parallel spins", "energy_meV_per_magnetic_atom": 0}, {"order": "spins opposed in none of the Ni5–Ni5 pairs at 2.52 Å, none of the Ni1–Ni1 pairs at 3.56 Å and all of the Ni3–Ni3 pairs at 10.51 Å", "energy_meV_per_magnetic_atom": 1.0}, {"order": "spins opposed in half of the Ni1–Ni1 pairs at 3.56 Å and none of the Ni3–Ni3 pairs at 10.51 Å (0.3 to 0.6 μB on only 5/7 of the Ni and no moment on Pt)", "energy_meV_per_magnetic_atom": 12.7}]}, "structure": {"cell": {"a": 3.558, "c": 17.718}, "sites": [["Ni", "1a", 0, 0, 0], ["Ni", "2e", 0, 0.5, 0.5], ["Ni", "2g", 0, 0, 0.2035], ["Ni", "2g", 0, 0, 0.401], ["Ni", "4i", 0, 0.5, 0.1041], ["Ni", "4i", 0, 0.5, 0.3018], ["Pt", "1c", 0.5, 0.5, 0], ["Ge", "2h", 0.5, 0.5, 0.2026], ["Ge", "2h", 0.5, 0.5, 0.401]], "relaxed_in": "r²SCAN", "starting_structure": "a calculated one from the Alexandria database"}, "ground_state": {"method": "r²SCAN", "program": "dft", "energy_above_hull_meV_per_atom": 27}, "notes_on_the_results": {"notes": ["By their coarse meshes of k-points, the list's energies can be several meV off.", "The polarisation is averaged over about 0.1 eV, and is negative since it favours the minority spin.", "The magnetic order is undecided, since the lowest states are too close to rank with confidence. One of them has opposed spins and no net moment, and the values are for another.", "This is the lowest state found from 15 collinear starts. The list's distances and energies, per magnetic atom, are from rougher runs with fewer k-points, on the structure relaxed from parallel spins. With the full k-points, and relaxed only where that promised a gain, the best other state lies 0.6 meV per magnetic atom higher. The list leaves out further states, from +16.8 up. The atoms that count as magnetic here are 47% of the Ni and all of the Pt."]}}